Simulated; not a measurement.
{"formula": "LaNb7O19", "space_group": "P321", "property": "vacancy", "of": {"defect": "Nb vacancy", "charge": 0}, "method": {"name": "r²SCAN supercell, relaxed in a fixed cell", "program": "dft", "known_error": "In 25 pure metals the vacancy's energy was 0.3 eV from the measured one on average and up to 1.1 eV off, and five vacancies other than O's in compounds with a gap were 0.2 to 1.1 eV too low; no alloy or metallic compound was checked, and of magnetic compounds only two oxides, whose O vacancies were 0.3 and 0.9 eV too high."}, "notes": ["Only the neutral defect was calculated, though in a crystal with a gap a charged one may cost less.", "An element's sites are numbered in the order in which the structure lists them.", "The remaining notes are on the crystal's structure and ground state.", "The gap in r²SCAN is typically 20 to 30% too narrow, by our tests."], "values": {"formation_energy_with_its_atom_put_in_its_element_eV": null, "element_as": null, "change_of_net_moment_muB": null}, "structure": {"cell": {"a": 6.255, "c": 20.11}, "sites": [["La", "2d", "1/3", "2/3", 0.1537], ["Nb", "2d", "1/3", "2/3", 0.8414], ["Nb", "3e", 0.6448, 0, 0], ["Nb", "3f", 0.359, 0, 0.5], ["Nb", "6g", 0.0004, 0.359, 0.3124], ["O", "2d", "1/3", "2/3", 0.0226], ["O", "2d", "1/3", "2/3", 0.2854], ["O", "2d", "1/3", "2/3", 0.511], ["O", "2d", "1/3", "2/3", 0.6821], ["O", "3e", 0.2429, 0, 0], ["O", "3f", 0.757, 0, 0.5], ["O", "6g", -0.0002, 0.7546, 0.6927], ["O", "6g", 0.0347, 0.4133, 0.4032], ["O", "6g", 0.0537, 0.4287, 0.7907], ["O", "6g", 0.0575, 0.6206, 0.9058]], "relaxed_in": "r²SCAN", "starting_structure": "a measured one from the Crystallography Open Database"}, "ground_state": {"method": "r²SCAN", "program": "dft", "energy_above_hull_meV_per_atom": 0, "magnetic_order": "none"}, "notes_on_the_results": {"notes": ["Its energy isn't settled. The crystal itself has a lower form, into which the defect lets it relax. With the atom put back, the supercell of 162 atoms relaxes to 2 meV per atom under the crystal, or 0.31 eV in all. There O has moved furthest, by 0.25 Å, and to within 0.1 Å the space group is P1. In a supercell of 162 atoms that repeats every 10.8 Å, the calculation gave 13.13 eV for the vacancy on Nb4, against bcc Nb (space group Im-3m). The vacancy is set against the supercell relaxed without it, which lies 0.31 eV under the undistorted crystal. The cell's net moment changed by 1.00 μB. A lone vacancy's energy in this crystal may be very different, so nothing here counts as a value. A learned potential (PET-OMat) gave DFT its first guess. Six further starting structures for DFT, on one of the sites, had a new bond or two between the vacancy's anions. Those gave no clearly lower form."]}, "run_times": {"this_property": ["Choice of a supercell: 2 s on 16 vCPUs (AMD EPYC).", "The learned potential PET-OMat, relaxations of a supercell with a vacancy (161 atoms, 4 defect positions): 15 min on 16 vCPUs (AMD EPYC).", "r²SCAN relaxation in a fixed cell, 25 runs (4 k-points): from 2.7 min (161 atoms, 15 steps) to 9.5 min (161 atoms, spin-polarised, 24 steps) on 16 vCPUs (AMD EPYC), summing to 2.2 h.", "r²SCAN single point, 31 runs: from 21 s (54 atoms, 36 k-points) to 5.7 min (161 atoms, 12 k-points, spin-polarised) on 16 vCPUs (AMD EPYC), summing to 67 min.", "r²SCAN single point (54 atoms, 12 k-points): 37 s on 4 vCPUs (AMD EPYC).", "Together these used 58 vCPU-hours.", "Its runs, timed or not, include those on the perfect crystal, but not any shared ones behind its element's energy."]}}